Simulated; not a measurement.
{"formula": "Sr2Ca2P2O", "space_group": "I4/mmm", "property": "dielectric response", "method": {"name": "r²SCAN perturbation theory, at 0 K", "program": "dft", "known_error": "In our tests against measurements, in r²SCAN, electronic permittivities of main-group and closed-shell compounds were typically 4% too high (65 crystals), and static ones under 20 were 4% off (85, mostly measured at room temperature)."}, "notes": ["The indices and the reflectance, at normal incidence, hold well below the gap and above the vibrations, and the polarisability is by Clausius and Mossotti's relation. A single permittivity is a mean over directions, and the single index and the reflectance follow from the mean electronic permittivity. The principal indices are listed lowest first, and the birefringence is their spread.", "Tensors have x along a and y in the plane of a and b, and a Born tensor is that of the atom at its site's listed position, with a row for each direction of the field.", "The listed frequencies are harmonic, at Γ and transverse, with each degenerate set given once. Stability away from Γ wasn't calculated.", "The remaining notes are on the crystal's structure and ground state.", "The gap in r²SCAN is typically 20 to 30% too narrow, by our tests."], "caution": "Some of these results are doubtful; see the notes after them.", "structure": {"cell": {"a": 4.56, "c": 15.808}, "sites": [["Sr", "4e", 0, 0, 0.1716], ["Ca", "4c", 0, 0.5, 0], ["P", "4e", 0, 0, 0.369], ["O", "2a", 0, 0, 0]], "relaxed_in": "r²SCAN", "starting_structure": "a calculated one, made by putting other elements into a structure from the Materials Project or the Crystallography Open Database and relaxing it with the learned potential PET-OMat"}, "values": {"static_permittivity": 19.5, "electronic_permittivity": 6.38, "ionic_permittivity": 13.1, "refractive_index": 2.53, "principal_refractive_indices": [2.463, 2.556, 2.556], "birefringence": 0.093, "reflectance_below_the_gap": 0.187, "electronic_polarisability_Å3_per_formula_unit": 25.2, "static_permittivity_tensor": [[20.3, 0, 0], [0, 20.3, 0], [0, 0, 17.8]], "electronic_permittivity_tensor": [[6.53, 0, 0], [0, 6.53, 0], [0, 0, 6.07]], "born_charges_e": [{"site": "Sr", "mean": 2.36, "tensor": [[2.4, 0, 0], [0, 2.4, 0], [0, 0, 2.27]]}, {"site": "Ca", "mean": 2.29, "tensor": [[2.66, 0, 0], [0, 2.08, 0], [0, 0, 2.14]]}, {"site": "P", "mean": -3.16, "tensor": [[-3.19, 0, 0], [0, -3.19, 0], [0, 0, -3.09]]}, {"site": "O", "mean": -2.98, "tensor": [[-3.17, 0, 0], [0, -3.17, 0], [0, 0, -2.61]]}], "infrared_active_frequencies_cm-1": [102, 149, 172, 213, 256, 301, 412], "permittivity_that_each_adds": [1.92, 2.35, 6.43, 1.22, 0.11, 0.34, 0.71], "other_optical_frequencies_cm-1": [99, 137, 141, 168, 257], "highest_polar_longitudinal_frequency_cm-1": 456}, "ground_state": {"method": "r²SCAN", "program": "dft", "energy_above_hull_meV_per_atom": 0, "magnetic_order": "none"}, "notes_on_the_results": {"notes": ["The k-mesh may be coarse for the vibrations. It wasn't refined further, since a small error in their forces would change the static permittivity by under 4%.", "Of the 13.1 that the ions add to the mean permittivity, 6.43 comes from the vibration at 172 cm⁻¹ (kinetic energy 66% P and 32% Ca), 2.35 from that at 149 cm⁻¹ (40% Sr, 33% O, 14% P and 12% Ca) and 1.92 from that at 102 cm⁻¹ (45% Sr, 41% Ca and 11% P). The polar vibrations' mean frequency, weighted by what each adds and taken over inverse squares, is 155 cm⁻¹.", "The lowest optical vibration's kinetic energy is 97% Sr, and the highest one's 76% O and 24% Ca.", "The structure's symmetry forbids piezoelectricity."]}, "run_times": {"this_property": ["r²SCAN DFPT Γ-point phonons, permittivity and Born charges with their ground state (7 atoms, 100 k-points, further k-points of its own for the field's response): 43 s on 16 vCPUs (Intel Xeon)."]}}